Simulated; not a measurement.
{"formula": "BaRuO3", "space_group": "P6_3/mmc", "property": "shifts of the vibrations at Γ with pressure", "method": {"name": "harmonic modes at Γ, from force constants by displacements in r²SCAN, in cells with 2% less and more volume, with the shape and atoms relaxed, in the same magnetic order", "program": "The DFT code, with our own scripts for the modes and their slopes", "known_error": "In our only test on a metal, Sb, the slope was nearly twice the measured one, while in 14 insulators without moments, half of 62 measured slopes, all under 10 cm⁻¹ per GPa, were met within 0.4."}, "notes": ["Those differ slightly, which adds to the error of any difference between the runs, and can by itself fail a check.", "A Grüneisen parameter is −d ln ν/d ln V, and a slope is that times the frequency over the bulk modulus, both at zero pressure and 0 K.", "Under 50 cm⁻¹ neither a Grüneisen parameter nor a slope counts as a value, since a small error in the forces can change them much.", "In our tests, two codes' Grüneisen parameters differed by up to 0.15 for lines above 170 cm⁻¹, and mostly by up to 0.4 for those from 90 to 150, and none under 90 was compared. For a line near 90 cm⁻¹ that pressure softens fast, they were −5.9 and −4.4.", "The k-points can move a metal's low modes far: in our tests a denser mesh raised one by half in one metal, and made a large imaginary one real in another.", "The remaining notes are on the crystal's structure and ground state.", "Without a U, r²SCAN can turn an insulating oxide or halide with moments into a metal.", "r²SCAN can give a metal moments that are too large, or that the real one lacks, and can choose the wrong order."], "caution": "Some of these results are doubtful; see the notes after them.", "values": {"highest_mode_slope_cm-1_per_GPa": 5.9, "highest_mode_gruneisen_parameter": 1.02, "least_gruneisen_parameter_of_modes_from_50_cm-1": null, "modes": [{"frequency_cm-1": 50, "symmetry": "E2u", "allowed_in": "neither Raman nor infrared", "gruneisen_parameter": null, "slope_cm-1_per_GPa": null, "kinetic_energy_and_motion": "O 38%, Ba 34%, Ru 29%"}, {"frequency_cm-1": 56, "symmetry": "A2u", "allowed_in": "infrared", "gruneisen_parameter": 9.1, "slope_cm-1_per_GPa": 4.8, "kinetic_energy_and_motion": "Ba 76%, Ru 16%"}, {"frequency_cm-1": 63, "symmetry": "B2u", "allowed_in": "neither Raman nor infrared", "gruneisen_parameter": 5.5, "slope_cm-1_per_GPa": 3.3, "kinetic_energy_and_motion": "Ba 99%"}, {"frequency_cm-1": 91, "symmetry": "E2g", "allowed_in": "Raman", "gruneisen_parameter": 1.6, "slope_cm-1_per_GPa": 1.3, "kinetic_energy_and_motion": "Ba 92%"}, {"frequency_cm-1": 106, "symmetry": "B1g", "allowed_in": "neither Raman nor infrared", "gruneisen_parameter": 2.2, "slope_cm-1_per_GPa": 2.2, "kinetic_energy_and_motion": "Ba 97%"}, {"frequency_cm-1": 113, "symmetry": "E1u", "allowed_in": "infrared", "gruneisen_parameter": 2.0, "slope_cm-1_per_GPa": 2.1, "kinetic_energy_and_motion": "Ba 99%"}, {"frequency_cm-1": 114, "symmetry": "B1u", "allowed_in": "neither Raman nor infrared", "gruneisen_parameter": 3.3, "slope_cm-1_per_GPa": 3.5, "kinetic_energy_and_motion": "O 100%"}, {"frequency_cm-1": 121, "symmetry": "E2u", "allowed_in": "neither Raman nor infrared", "gruneisen_parameter": 2.7, "slope_cm-1_per_GPa": 3.1, "kinetic_energy_and_motion": "Ba 66%, O 20%"}, {"frequency_cm-1": 124, "symmetry": "A2u", "allowed_in": "infrared", "gruneisen_parameter": 2.5, "slope_cm-1_per_GPa": 2.9, "kinetic_energy_and_motion": "Ba 76%, Ru 16%"}, {"frequency_cm-1": 125, "symmetry": "E1u", "allowed_in": "infrared", "gruneisen_parameter": 2.8, "slope_cm-1_per_GPa": 3.2, "kinetic_energy_and_motion": "Ba 53%, Ru 32%, O 15%"}, {"frequency_cm-1": 168, "symmetry": "B2u", "allowed_in": "neither Raman nor infrared", "gruneisen_parameter": null, "slope_cm-1_per_GPa": null, "kinetic_energy_and_motion": "Ru 85%"}, {"frequency_cm-1": 187, "symmetry": "B1g", "allowed_in": "neither Raman nor infrared", "gruneisen_parameter": null, "slope_cm-1_per_GPa": null, "kinetic_energy_and_motion": "Ru 90%"}, {"frequency_cm-1": 188, "symmetry": "E1u", "allowed_in": "infrared", "gruneisen_parameter": 0.82, "slope_cm-1_per_GPa": 1.4, "kinetic_energy_and_motion": "O 99%"}, {"frequency_cm-1": 194, "symmetry": "E2g", "allowed_in": "Raman", "gruneisen_parameter": 0.89, "slope_cm-1_per_GPa": 1.6, "kinetic_energy_and_motion": "Ru 61%, O 32%"}, {"frequency_cm-1": 201, "symmetry": "A1u", "allowed_in": "neither Raman nor infrared", "gruneisen_parameter": 1.99, "slope_cm-1_per_GPa": 3.7, "kinetic_energy_and_motion": "O 100%"}, {"frequency_cm-1": 231, "symmetry": "A1g", "allowed_in": "Raman", "gruneisen_parameter": null, "slope_cm-1_per_GPa": null, "kinetic_energy_and_motion": "Ru 91%"}, {"frequency_cm-1": 249, "symmetry": "A2g", "allowed_in": "neither Raman nor infrared", "gruneisen_parameter": 1.67, "slope_cm-1_per_GPa": 3.9, "kinetic_energy_and_motion": "O 100%"}, {"frequency_cm-1": 251, "symmetry": "E2u", "allowed_in": "neither Raman nor infrared", "gruneisen_parameter": 0.72, "slope_cm-1_per_GPa": 1.7, "kinetic_energy_and_motion": "O 56%, Ru 44%"}, {"frequency_cm-1": 251, "symmetry": "E1g", "allowed_in": "Raman", "gruneisen_parameter": 0.24, "slope_cm-1_per_GPa": 0.6, "kinetic_energy_and_motion": "Ru 93%"}, {"frequency_cm-1": 303, "symmetry": "B1u", "allowed_in": "neither Raman nor infrared", "gruneisen_parameter": 1.75, "slope_cm-1_per_GPa": 5.0, "kinetic_energy_and_motion": "O 100%"}, {"frequency_cm-1": 306, "symmetry": "E1u", "allowed_in": "infrared", "gruneisen_parameter": 1.03, "slope_cm-1_per_GPa": 3.0, "kinetic_energy_and_motion": "O 99%"}, {"frequency_cm-1": 310, "symmetry": "E2u", "allowed_in": "neither Raman nor infrared", "gruneisen_parameter": 1.07, "slope_cm-1_per_GPa": 3.1, "kinetic_energy_and_motion": "O 92%"}, {"frequency_cm-1": 325, "symmetry": "A2u", "allowed_in": "infrared", "gruneisen_parameter": 0.89, "slope_cm-1_per_GPa": 2.7, "kinetic_energy_and_motion": "O 87%"}, {"frequency_cm-1": 341, "symmetry": "B2u", "allowed_in": "neither Raman nor infrared", "gruneisen_parameter": 0.83, "slope_cm-1_per_GPa": 2.6, "kinetic_energy_and_motion": "O 98%"}, {"frequency_cm-1": 355, "symmetry": "E2g", "allowed_in": "Raman", "gruneisen_parameter": -0.8, "slope_cm-1_per_GPa": -2.7, "kinetic_energy_and_motion": "O 81%, Ru 19%"}, {"frequency_cm-1": 357, "symmetry": "E1u", "allowed_in": "infrared", "gruneisen_parameter": -0.57, "slope_cm-1_per_GPa": -1.9, "kinetic_energy_and_motion": "O 90%"}, {"frequency_cm-1": 406, "symmetry": "B1g", "allowed_in": "neither Raman nor infrared", "gruneisen_parameter": null, "slope_cm-1_per_GPa": null, "kinetic_energy_and_motion": "O 93%; stretches Ru–O"}, {"frequency_cm-1": 409, "symmetry": "E2u", "allowed_in": "neither Raman nor infrared", "gruneisen_parameter": 0.79, "slope_cm-1_per_GPa": 3.0, "kinetic_energy_and_motion": "O 97%; stretches Ru–O"}, {"frequency_cm-1": 419, "symmetry": "E1g", "allowed_in": "Raman", "gruneisen_parameter": 1.19, "slope_cm-1_per_GPa": 4.7, "kinetic_energy_and_motion": "O 93%; stretches Ru–O"}, {"frequency_cm-1": 426, "symmetry": "A2u", "allowed_in": "infrared", "gruneisen_parameter": 0.69, "slope_cm-1_per_GPa": 2.7, "kinetic_energy_and_motion": "O 82%, Ru 18%; stretches Ru–O"}, {"frequency_cm-1": 514, "symmetry": "E1u", "allowed_in": "infrared", "gruneisen_parameter": 1.48, "slope_cm-1_per_GPa": 7.1, "kinetic_energy_and_motion": "O 81%, Ru 19%; stretches Ru–O"}, {"frequency_cm-1": 549, "symmetry": "E2g", "allowed_in": "Raman", "gruneisen_parameter": 1.61, "slope_cm-1_per_GPa": 8.3, "kinetic_energy_and_motion": "O 85%, Ru 15%; stretches Ru–O"}, {"frequency_cm-1": 571, "symmetry": "B2u", "allowed_in": "neither Raman nor infrared", "gruneisen_parameter": 0.89, "slope_cm-1_per_GPa": 4.8, "kinetic_energy_and_motion": "O 93%; stretches Ru–O"}, {"frequency_cm-1": 585, "symmetry": "A2u", "allowed_in": "infrared", "gruneisen_parameter": 0.61, "slope_cm-1_per_GPa": 3.3, "kinetic_energy_and_motion": "O 99%; stretches Ru–O"}, {"frequency_cm-1": 586, "symmetry": "E2u", "allowed_in": "neither Raman nor infrared", "gruneisen_parameter": 1.15, "slope_cm-1_per_GPa": 6.3, "kinetic_energy_and_motion": "O 97%; stretches Ru–O"}, {"frequency_cm-1": 600, "symmetry": "E1u", "allowed_in": "infrared", "gruneisen_parameter": 1.01, "slope_cm-1_per_GPa": 5.6, "kinetic_energy_and_motion": "O 99%; stretches Ru–O"}, {"frequency_cm-1": 612, "symmetry": "B2u", "allowed_in": "neither Raman nor infrared", "gruneisen_parameter": 0.86, "slope_cm-1_per_GPa": 4.9, "kinetic_energy_and_motion": "O 94%; stretches Ru–O"}, {"frequency_cm-1": 621, "symmetry": "A1g", "allowed_in": "Raman", "gruneisen_parameter": 1.02, "slope_cm-1_per_GPa": 5.9, "kinetic_energy_and_motion": "O 91%; stretches Ru–O"}], "bulk_modulus_GPa": 107, "percent_change_of_axes_for_1_percent_of_volume": {"a": 0.3, "c": 0.4}}, "structure": {"cell": {"a": 5.748, "c": 9.539}, "sites": [["Ba", "2a", 0, 0, 0], ["Ba", "2c", "1/3", "2/3", 0.25], ["Ru", "4f", "1/3", "2/3", 0.6152], ["O", "6g", 0.5, 0, 0], ["O", "6h", 0.821, 0.642, 0.25]], "relaxed_in": "r²SCAN", "starting_structure": "a calculated one from the Materials Project"}, "ground_state": {"method": "r²SCAN", "program": "dft", "energy_above_hull_meV_per_atom": 0, "magnetic_order": "antiferromagnetic"}, "notes_on_the_results": {"notes": ["The lines at 168, 187, 231 and 406 cm⁻¹ move too unevenly on the two sides to have a single slope. Squeezing and stretching give Grüneisen parameters of 2.52 and −2.71 at 168 cm⁻¹; 9.59 and −6.04 at 187 cm⁻¹; 3.47 and −2.96 at 231 cm⁻¹; 6.93 and −2.19 at 406 cm⁻¹. Any other figure for such a line is the mean of the two sides', and counts as no value.", "If it's really a metal, free electrons largely hide the infrared lines.", "A separate calculation of its harmonic spectrum, by frozen waves, found no imaginary mode at its own wavevectors.", "The remaining notes are on the crystal's structure and ground state.", "The Ru ions lie on a symmetry axis and, by a rough count from the net moment, may have their d level partly filled, and no run started from a Jahn–Teller distortion that alternates from ion to ion. So r²SCAN could have missed a gap that needs such a distortion, or an order of the orbitals or charges.", "The ground state leaves out spin–orbit coupling, which is strong on Ru, and can change or remove the moments, and with them the order and any gap."]}, "run_times": {"this_property": ["r²SCAN relaxation in a fixed cell, 4 runs (20 atoms, 486 k-points, spin-polarised): from 1.8 min (3 steps) to 7.1 min (14 steps) on 16 vCPUs, summing to 16 min.", "r²SCAN relaxation in a fixed cell, 3 runs (20 atoms, 486 k-points, spin-polarised): from 49 s (4 steps) to 76 s (6 steps) on 16 vCPUs (AMD EPYC), summing to 3.2 min.", "r²SCAN finite-difference Γ-point phonons with their ground state, 3 runs (20 atoms, 486 k-points, spin-polarised): 21 to 31 min each on 16 vCPUs (AMD EPYC), summing to 80 min.", "Together these used 26 vCPU-hours."]}}